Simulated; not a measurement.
{"formula": "Ge8Se7S", "space_group": "P-1", "property": "surface energy and band edges", "of": {"face": "(0 0 1)", "termination": "4 Ge, with 4 Se at 0.26 Å beneath it as cut"}, "method": {"name": "r²SCAN+rVV10 on a slab, with HSE06 for the band edges that are marked so", "program": "dft", "known_error": "In our tests on ten faces, ionisation energies were on average 0.4 eV off in HSE06 and 0.8 in r²SCAN, and up to 1.1 and 1.7 too low (MgO), and seven faces' affinities 0.3 and 0.4 eV off on average, and up to 0.9 and 1.2; the surface energy is untested."}, "notes": ["Layers, chains or molecules can stay where the learned potential left them, with forces under the limit, so the outer atoms' moves are unsure.", "The cut breaks no bond between nearest neighbours.", "The slab is bare and stoichiometric. A learned potential (PET-OMat) chose its cut and starting positions, from which r²SCAN+rVV10 relaxed it, with its middle held. A reconstruction may have been missed."], "caution": "The crystal's structure or ground state is in some doubt; see the notes after the results.", "structure": {"cell": {"a": 8.805, "b": 8.805, "c": 11.539, "alpha": 73.81, "beta": 73.65, "gamma": 62.17}, "sites": [["Ge", "2i", 0.088, 0.2162, 0.1227], ["Ge", "2i", 0.0898, 0.4721, 0.6256], ["Ge", "2i", 0.1533, 0.0244, 0.8768], ["Ge", "2i", 0.1587, 0.7781, 0.3762], ["Ge", "2i", 0.3332, 0.7267, 0.6297], ["Ge", "2i", 0.3495, 0.4641, 0.1214], ["Ge", "2i", 0.4004, 0.2845, 0.8785], ["Ge", "2i", 0.409, 0.0274, 0.3754], ["Se", "2i", 0.0305, 0.5211, 0.1459], ["Se", "2i", 0.1023, 0.0964, 0.3512], ["Se", "2i", 0.1471, 0.1537, 0.6481], ["Se", "2i", 0.2808, 0.7701, 0.1469], ["Se", "2i", 0.358, 0.3437, 0.3496], ["Se", "2i", 0.3936, 0.4076, 0.6505], ["Se", "2i", 0.4698, 0.9778, 0.8529], ["S", "2i", 0.2156, 0.7361, 0.8467]], "relaxed_in": "r²SCAN+rVV10", "starting_structure": "an ordered model of a disordered alloy, made by putting other elements into a structure from the Materials Project or the Crystallography Open Database and relaxing it with the learned potential PET-OMat", "slab": {"atoms": 64, "thickness_A": 21.8, "surface_cell": {"a": 8.8, "b": 8.8, "gamma": 62.2}}}, "values": {"surface_energy_J_per_m2": 0.25, "cleavage_energy_meV_per_A2": 31.6, "ionisation_energy_eV": 4.88, "electron_affinity_eV": 3.81, "ionisation_energy_hse06_eV": 5.0, "electron_affinity_hse06_eV": 3.59, "gap_at_face_eV": 1.07, "tensile_surface_stress_averaged_over_directions_N_per_m": 0.0, "outer_atoms_move_out_from_slab_middle_A": {"Ge": -0.04}}, "ground_state": {"method": "r²SCAN+rVV10", "program": "dft", "energy_above_hull_meV_per_atom": 30, "magnetic_order": "none"}, "notes_on_the_results": {"notes": ["Another cut of this face gives 0.26 J/m².", "The remaining notes are on the crystal's structure and ground state.", "At its size, the gap in r²SCAN+rVV10 is typically 20 to 40% too narrow, by our tests, and can be under half the real one."]}, "run_times": {"this_property": ["The learned potential PET-OMat, first guess at the structure, which DFT may not use (32 atoms): 10 s on 4 vCPUs (Intel Xeon).", "The learned potential PET-OMat, screening and relaxations of candidate slabs, 3 runs (at most 128 atoms): from 2.2 min (1 face) to 9.6 min (19 faces) on 16 vCPUs (AMD EPYC), summing to 14 min.", "r²SCAN+rVV10 relaxation in a fixed cell, 8 runs (4 k-points, cell with vacuum): from 20 s (32 atoms, 5 steps) to 5.2 min (160 atoms, 6 steps) on 16 vCPUs (AMD EPYC), summing to 19 min.", "r²SCAN+rVV10 single point, 15 runs: from 10 s (32 atoms, 4 k-points, cell with vacuum) to 2.8 min (160 atoms, 4 k-points, cell with vacuum) on 16 vCPUs (AMD EPYC), summing to 12 min.", "r²SCAN+rVV10 single point with band energies, 6 runs: from 10 s (32 atoms, 12 k-points, bands at 1 k-point) to 7.7 min (160 atoms, 4 k-points, bands at 14 k-points, cell with vacuum) on 16 vCPUs (AMD EPYC), summing to 18 min.", "HSE06 single point with band energies (32 atoms, 12 k-points, bands at 3 k-points): 77 s on 32 vCPUs (Intel Xeon).", "HSE06 single point, 2 runs (32 atoms, 4 k-points, cell with vacuum): 12 to 13 min each on 16 vCPUs (AMD EPYC).", "HSE06 single point, 2 runs (96 atoms, 1 k-point, cell with vacuum): 48 to 61 min each on 32 vCPUs (Intel Xeon).", "Together these used 82 vCPU-hours.", "These runs were for 4 cuts of its faces together."]}}